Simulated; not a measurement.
{"formula": "FeNi3Pt12", "space_group": "P4/mmm", "property": "electric field gradients and quadrupole couplings", "method": {"name": "r²SCAN", "program": "our DFT code", "known_error": "These runs use our DFT code's usual PAW data, as the ground state did."}, "notes": ["The gradients are for atoms at rest. Vzz is the tensor's principal value of largest size. A coupling is the size of eQVzz/h, for the isotope's tabulated quadrupole moment Q (Stone, IAEA, INDC(NDS)-0833, 2021). A site's number counts its element's sites in the structure's order.", "Spin–orbit coupling is left out, which can move the gradients at and beside Pt. In our tests it moved some heavy elements' by next to nothing, and Bi's in Bi₂Se₃ by over half.", "The gradients are those of the magnetic state, whose order, uneven filling of the orbitals or slight distortion can give a site a gradient or an asymmetry that the structure's symmetry forbids. Where it makes a site's atoms differ, the largest is given. An NQR line leaves out the hyperfine field of that order, which would split it.", "The remaining notes are on the crystal's structure and ground state.", "r²SCAN puts the magnetic metals Cr, Fe and Co too low in energy beside many of their compounds, so one that has been made can seem unstable, most of all where that element is among its competing phases.", "r²SCAN can give a metal moments that are too large, or that the real one lacks, and can choose the wrong order."], "caution": "Some of these results are doubtful; see the notes after them.", "structure": {"cell": {"a": 3.863, "c": 15.419}, "sites": [["Fe", "1a", 0, 0, 0], ["Ni", "1b", 0, 0, 0.5], ["Ni", "2g", 0, 0, 0.2521], ["Pt", "1c", 0.5, 0.5, 0], ["Pt", "1d", 0.5, 0.5, 0.5], ["Pt", "2h", 0.5, 0.5, 0.2506], ["Pt", "4i", 0, 0.5, 0.1251], ["Pt", "4i", 0, 0.5, 0.3759]], "relaxed_in": "r²SCAN", "starting_structure": "a calculated one from the Alexandria database"}, "values": {"sites": {"Fe": {"Vzz_1e21_V_per_m2": -0.51, "asymmetry": 0.0}, "Ni1": {"Vzz_1e21_V_per_m2": 4.24, "asymmetry": 0.0, "isotope": "61Ni", "quadrupole_coupling_size_MHz": 16.6, "highest_NQR_line_MHz": 8.31}, "Ni2": {"Vzz_1e21_V_per_m2": -7.68, "asymmetry": 0.0, "isotope": "61Ni", "quadrupole_coupling_size_MHz": 30.1, "highest_NQR_line_MHz": 15.0}, "Pt1": {"Vzz_1e21_V_per_m2": -7.0, "asymmetry": 0.0, "Vzz_axis": "along c"}, "Pt2": {"Vzz_1e21_V_per_m2": -3.91, "asymmetry": 0.0, "Vzz_axis": "along c"}, "Pt3": {"Vzz_1e21_V_per_m2": -5.02, "asymmetry": 0.0, "Vzz_axis": "along c"}, "Pt4": {"Vzz_1e21_V_per_m2": -4.85, "asymmetry": 0.18, "Vzz_axis": "at right angles to c"}, "Pt5": {"Vzz_1e21_V_per_m2": -4.23, "asymmetry": 0.01, "Vzz_axis": "at right angles to c"}}}, "ground_state": {"method": "r²SCAN", "program": "our DFT code", "energy_above_hull_meV_per_atom": 21, "magnetic_order": "ferromagnetic"}, "notes_on_the_results": {"notes": ["At Pt2, a coarser mesh of k-points changes the gradient by 7%.", "By Löwdin's projections in our DFT code, Pt1's d orbitals hold 8.99 electrons, and dxy + dx²−y² − (dxz + dyz)/2 − dz² is +0.07, with z along the axis of Vzz; Pt3's d orbitals hold 8.97 electrons, and dxy + dx²−y² − (dxz + dyz)/2 − dz² is +0.06, with z along the axis of Vzz; Pt4's d orbitals hold 8.98 electrons, and dxy + dx²−y² − (dxz + dyz)/2 − dz² is +0.08, with z along the axis of Vzz. These counts move charge from anions to cations, so they compare only between sites with like neighbours, and to about 0.03 electron. A positive imbalance makes Vzz more positive, but uneven p orbitals, which aren't counted, often outweigh it.", "The gradient at Pt1, Pt2, Pt3, Pt4 and Pt5 is what is left of large parts that cancel.", "The gradient at Ni1 and Ni2 is less sure than the known error says. In our repeats of gradients over 0.3 × 10²¹ V/m² that passed our other checks, our DFT code's and VASP's sizes differed by over a quarter at 17 of 48 sites of Ni, against 4% of the sites of most other elements.", "At Fe, Ni1 and Ni2, a coarser mesh of k-points may change the gradient by up to a quarter, or by 0.04 × 10²¹ V/m² where it is small.", "We haven't compared a gradient at Pt1, Pt2, Pt3, Pt4 and Pt5 with measurement, so the known error doesn't cover it."]}, "run_times": {"this_property": ["Our DFT code, r²SCAN single point with electric field gradients, 3 runs (16 atoms, 864 k-points, spin-polarised): 2.6 to 3.8 min each on 16 vCPUs (Intel Xeon), summing to 9.2 min.", "Our DFT code, r²SCAN search for the lowest filling of the orbitals with electric field gradients (16 atoms, 864 k-points, spin-polarised): 15 min on 16 vCPUs (Intel Xeon).", "Our DFT code, r²SCAN single point with electric field gradients on a coarser k-mesh as a check (16 atoms, 392 k-points, spin-polarised): 7.0 min on 4 vCPUs (Intel Xeon).", "Our DFT code, r²SCAN single point (16 atoms, 1,152 k-points, spin-polarised): 3.5 min on 16 vCPUs (Intel Xeon).", "Together these used 7.8 vCPU-hours."]}}